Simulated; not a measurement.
{"formula": "C11H7NO2", "space_group": "P-1", "property": "band gap", "method": {"name": "HSE06, without phonons or spin–orbit coupling, but for the values that name the coupling", "program": "dft", "known_error": ""}, "notes": ["Coordinates of k are in the reciprocal axes of the conventional cell."], "structure": {"cell": {"a": 6.988, "b": 7.905, "c": 8.416, "alpha": 79.38, "beta": 84.93, "gamma": 63.55}, "sites": [["C", "2i", 0.0488, 0.3019, 0.3466], ["C", "2i", 0.1322, 0.6242, 0.6046], ["C", "2i", 0.1313, 0.1995, 0.7806], ["C", "2i", 0.1663, 0.0219, 0.747], ["C", "2i", 0.1726, 0.2239, 0.9326], ["C", "2i", 0.2451, 0.8609, 0.8667], ["C", "2i", 0.2499, 0.0633, 0.0505], ["C", "2i", 0.2687, 0.2098, 0.2898], ["C", "2i", 0.2863, 0.883, 0.0178], ["C", "2i", 0.3632, 0.746, 0.1654], ["C", "2i", 0.3734, 0.865, 0.2902], ["H", "2i", 0.0706, 0.3232, 0.6862], ["H", "2i", 0.1342, 0.0088, 0.6275], ["H", "2i", 0.1452, 0.364, 0.9544], ["H", "2i", 0.2936, 0.5574, 0.5628], ["H", "2i", 0.2757, 0.7208, 0.8432], ["H", "2i", 0.311, 0.3121, 0.207], ["H", "2i", 0.3794, 0.1547, 0.3912], ["O", "2i", 0.4093, 0.5766, 0.1978], ["O", "2i", 0.4295, 0.8055, 0.4299], ["N", "2i", 0.3054, 0.049, 0.2102]], "relaxed_in": "r²SCAN+rVV10", "starting_structure": "a measured one from the Crystallography Open Database"}, "values": {"band_gap_eV": 2.72, "gap_type": "indirect", "valence_top_at": "zone-boundary point k = (0.5, 0, 0.5)", "conduction_bottom_at": "zone-boundary point k = (0, 0, 0.5)", "least_direct_gap_eV": 2.75, "least_direct_gap_at": "zone-boundary point k = (0.5, 0.5, 0.5)", "band_gap_with_spin_orbit_eV": 2.72}, "ground_state": {"method": "r²SCAN+rVV10", "program": "dft", "energy_above_hull_meV_per_atom": 343, "band_gap_eV": 1.93, "magnetic_order": "none"}, "notes_on_the_results": {"notes": ["Spin–orbit coupling doesn't change the gap in r²SCAN on this structure, and so is taken not to change HSE06's."]}, "run_times": {"this_property": ["HSE06 single point with band energies (42 atoms, 36 k-points, bands at 7 k-points): 34 s on 32 vCPUs (Intel Xeon).", "r²SCAN single point, 2 runs (42 atoms): 10 s (36 k-points) and 22 s (120 k-points) on 16 vCPUs (Intel Xeon).", "r²SCAN single point with band energies, 3 runs (42 atoms, 36 k-points): from 11 s (bands at 53 k-points) to 33 s (bands at 114 k-points) on 16 vCPUs (Intel Xeon), summing to 55 s.", "r²SCAN+SOC single point with band energies (42 atoms, 36 k-points, with a search for the band edges over many further k-points): 39 s on 16 vCPUs (Intel Xeon).", "Together these used 52 vCPU-minutes.", "Of these, the runs added for a study of the band edges with spin–orbit coupling (methods run: r²SCAN, r²SCAN+SOC) used 34 vCPU-minutes.", "A calculation may also rest on runs that weren't added for it."]}}